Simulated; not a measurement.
{"formula": "AgAuIn", "space_group": "P4/nmm", "property": "orbital make-up of the electronic states", "method": {"name": "r²SCAN, with Löwdin's projections of the states", "program": "our DFT code", "known_error": "In our tests on 61 crystals, our DFT code and VASP agreed within 0.05 eV on a centre and 1 point on a share nine times in ten, but another choice of orbitals often changes a share by 10 to 60% of itself, and typically moves a centre by 0.1 eV, or by 0.3 for an early metal's d and 0.7 for a metal's p."}, "notes": ["Our DFT code projects the states on free atoms' orbitals, made orthogonal by Löwdin's method, and our own script averages over energy, so counts and shares are approximate.", "A shell's centre is the mean energy of the middle 80% of its filled states, over all its element's atoms, and its marks are the means around their 10% and 90% points. Its count includes its share of the bonds, so a formally empty shell has one too.", "Energies are from the Fermi level, and states are counted down to −12 eV, or −17 for In 5s and In 5p. A shell may have gaps between its marks, so its centre is a mean and needn't be a level. Weight in a distant band can pull a mark far out, and the centre too.", "Densities of states are of both spins, and are converged to about 5%, except beside narrow peaks and in dips. Those at the Fermi level are averaged over about 0.1 eV, so beside a steep edge they take in its tail.", "The rest of the states lies in shells that aren't named, such as most elements' outer s, or in no orbital, as between the atoms. Most metals' empty p shells aren't projected on, so their neighbours' counts and shares take in part of that weight.", "These states are calculated without spin–orbit coupling, which would split Au 5d and In 5p."], "caution": "The crystal's structure or ground state is in some doubt; see the notes after the results.", "values": {"filled_shells": {"Ag 4d": {"electrons_per_atom": 9.8, "centre_eV": -5.02, "lower_mark_eV": -6.0, "upper_mark_eV": -3.9}, "Au 5d": {"electrons_per_atom": 9.7, "centre_eV": -4.7, "lower_mark_eV": -6.1, "upper_mark_eV": -3.3}, "In 5s": {"electrons_per_atom": 1.4, "centre_eV": -5.63, "lower_mark_eV": -8.6, "upper_mark_eV": -0.8}, "In 5p": {"electrons_per_atom": 2.3, "centre_eV": -3.71, "lower_mark_eV": -7.1, "upper_mark_eV": -0.6}}, "states_at_the_fermi_level_per_eV_per_atom": 0.34, "mean_states_per_eV_per_atom_in_ranges_from_the_fermi_level": {"−1.5 to 0 eV": 0.31, "−0.3 to 0 eV": 0.33, "0 to 0.3 eV": 0.33, "0 to 1.5 eV": 0.27}, "shares_at_the_fermi_level_percent": {"In 5p": 40, "In 5s": 17, "Au 5d": 10, "Ag 4d": 5, "the rest": 28}, "states_at_the_fermi_level_per_eV_per_atom_of_its_element": {"Ag 4d": 0.05, "Au 5d": 0.1, "In 5s": 0.17, "In 5p": 0.42}}, "structure": {"origin_choice": 2, "cell": {"a": 3.671, "c": 8.65}, "sites": [["Ag", "2c", 0.25, 0.25, 0.0751], ["Au", "2c", 0.25, 0.25, 0.4099], ["In", "2c", 0.25, 0.25, 0.7424]], "relaxed_in": "r²SCAN", "starting_structure": "a calculated one from the Alexandria database"}, "ground_state": {"method": "r²SCAN", "program": "our DFT code", "energy_above_hull_meV_per_atom": 86, "magnetic_order": "none"}, "notes_on_the_results": {"notes": ["Within 1.5 eV of the Fermi level the density of states, per eV and atom and averaged over about 0.1 eV, is highest (0.34) at the Fermi level. Within 1.5 eV of the Fermi level it is lowest (0.21) at the upper end of that range.", "The remaining notes are on the crystal's structure and ground state.", "Another structure of this formula, one from Alexandria in space group I4mm, lies 23 meV per atom below the crystal."]}, "run_times": {"this_property": ["Our DFT code, r²SCAN single point with density of states (6 atoms, 400 k-points, 2,592-point k-mesh for the density of states): 24 s on 4 vCPUs (AMD EPYC)."]}}